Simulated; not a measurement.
{"material": "amorphous SiO₂/largely crystalline HfO₂ with an oxide layer of 75% Pm and 25% Pb", "family": "dipole layers between amorphous silica and largely crystalline hafnia", "design": {"dopant": "Pm", "codopant": "Pb", "share": 25}, "added_cations_1e14_per_cm2": {"Pb": 1.81, "Pm": 5.44}, "method": "Learned potentials made this structure. NEP89 quenched the two films, and PET-MAD relaxed them, and then, with every mass set to 25 u, melted the middle of the stack at 5000 K, held it at 3200 K for 4.5 ps, cooled it to 1400 K in 9 ps and then to 100 K, and relaxed it. r²SCAN in our DFT code at 500 eV (PAW, Γ point, dipole correction) then relaxed it for up to 12 steps, towards 0.12 eV/Å. Atoms tagged 0 stayed where the potentials put them, and those tagged 2 moved as one body. The undoped stacks' and crystalline oxides' values were calculated beforehand in our DFT code, with the same PAW files. A threshold shift is the vacuum step of a blank, which is the same stack with a layer of HfO₂, less this stack's. The learned potential is poor for open 4f shells, so it melted La in place of Pm, and only the DFT relaxation tells the two apart. There Pm is trivalent, with its 4f electrons held in the core, so their levels are left out of the gap.", "check_against_measurements": "This method missed its check: for six elements, differences between mean shifts were 0.32 V off, where 0.25 was allowed and predicting no change gives 0.44. That supports a large change's direction, and not its size. The other quantities are unchecked. No measured shift was compared for Pb. No measured shift was compared for Pm.", "limits": "There is no silicon channel, gate metal or fixed charge, and the layer was put at the interface by hand. The potentials have no explicit long-range electrostatics. PET-MAD's energies favour large dipoles more than r²SCAN's do, so it probably exaggerates differences between layers. The slab's free faces can set its gap. The melt's height is fixed by an assumed volume for each oxide, which the added thickness mostly repeats.", "note": "This is one small glass. Its step scatters from glass to glass by 0.6 to 1.2 V, depending on the layer, so only the mean of many is a prediction. A state's shares are as our DFT code divides it among the atoms, and another division would give other shares.", "caution": "Some of these results are doubtful; see the notes after them.", "zero_of_the_shifts": "The blank only adds HfO₂ to HfO₂, which should shift nothing, yet its vacuum step lies 0.26 ± 0.05 V from that of the stack with no layer, for an unknown cause. So the zero of these shifts is unsure by about that much, and those from the blank were mostly more negative than the measured ones.", "threshold_shift_of_all_cells_V": {"mean": -0.621, "standard_error": 0.069, "cells": 128, "mean_from_the_stack_with_no_layer": -0.356}, "r2SCAN": {"vacuum_step_hafnia_less_silica_eV": -1.479, "slab_gap_eV": 3.846, "highest_filled_state_shares": {"O": 0.87, "Si": 0.04, "Hf": 0.0, "Pm": 0.0, "Pb": 0.09}, "lowest_empty_state_shares": {"O": 0.39, "Si": 0.0, "Hf": 0.6, "Pm": 0.0, "Pb": 0.0}, "threshold_shift_V": -0.14, "largest_force_left_eV_per_angstrom": 0.103, "dopants": {"Pb": {"effective_coordination_number": 2.9, "oxygen_bond_angstrom": 2.291, "share_of_its_oxygens_on_Si": 0.67, "share_of_its_oxygens_on_Hf": 0.33}, "Pm": {"effective_coordination_number": 5.42, "oxygen_bond_angstrom": 2.363, "share_of_its_oxygens_on_Si": 0.42, "share_of_its_oxygens_on_Hf": 0.65}}, "Si_O_Si_bridges": 42, "oxygens_on_one_Si": 12, "O_O_bonds": 0}, "structure_from_the_learned_potentials": {"cell_angstrom": [10.5, 10.5, 30.0], "elements": "O O O O O O Si Si O Si Si O Si Si O O O Si O O O O O Si O Si O O O O O O Si O O Si Si Si O Si O O O O Si O O O Si O O Si Si Si O Si O O O Si O Si O O O Si O O O Si O O O Hf O Hf O O Hf O O O O O Hf Hf O O O O O O Hf O Hf O O O O Hf O O O O O O Hf Hf Hf Hf O O Hf O O O Hf Hf O O O Hf O O O Hf Hf Hf O Hf O O O Hf Hf O O Hf O O O O O Hf O Pm O Pb Pm O O O O Pm O Pb O O O O Pm Pm Pm", "tags": "0100101101011100000011111000011001011101100101010000111000100011111111112112211222121222121121121111222111121211222221222121222221211211121121111111111111111111111", "positions_angstrom": [[6.141, 8.973, 7.622], [5.254, 1.455, 13.581], [9.391, 1.949, 9.382], [10.166, 5.298, 6.576], [1.093, 7.688, 10.045], [6.963, 2.756, 8.734], [8.336, 3.202, 9.506], [0.312, 9.386, 14.922], [1.742, 6.793, 5.804], [4.358, 8.766, 10.824], [8.683, 5.002, 7.182], [9.009, 0.317, 11.474], [4.434, 2.692, 12.993], [1.686, 9.533, 12.368], [5.403, 3.307, 6.777], [3.148, 7.397, 7.981], [1.824, 9.548, 8.305], [3.17, 6.574, 6.576], [3.683, 3.306, 8.754], [4.172, 9.455, 9.371], [5.614, 9.29, 11.691], [5.867, 0.164, 15.811], [8.078, 3.508, 11.066], [3.462, 3.415, 10.357], [4.687, 7.26, 10.463], [0.199, 6.823, 6.326], [8.494, 9.266, 6.898], [4.538, 7.1, 5.848], [6.724, 8.22, 5.327], [1.974, 2.931, 10.799], [4.549, 2.693, 11.358], [7.877, 6.436, 6.961], [0.592, 8.653, 8.892], [0.293, 2.662, 12.95], [10.077, 9.801, 9.375], [9.046, 0.411, 9.845], [9.315, 9.549, 12.447], [6.671, 8.8, 12.84], [7.638, 0.006, 9.136], [7.788, 5.002, 11.735], [5.108, 8.232, 18.947], [3.407, 5.007, 6.828], [8.854, 4.558, 8.755], [9.638, 10.02, 13.996], [5.357, 8.448, 6.265], [4.635, 4.014, 13.923], [4.016, 9.436, 6.607], [1.713, 9.466, 14.035], [8.147, 7.855, 6.116], [7.968, 3.675, 6.496], [6.979, 1.038, 6.789], [7.304, 10.127, 7.61], [1.56, 2.129, 12.171], [5.057, 5.747, 10.23], [7.091, 10.195, 13.573], [4.506, 4.257, 7.743], [0.11, 7.644, 7.728], [5.345, 5.358, 8.657], [6.104, 7.681, 13.83], [3.329, 9.028, 8.055], [9.567, 7.525, 5.348], [6.842, 2.643, 7.124], [7.69, 4.78, 13.355], [7.404, 2.073, 14.992], [3.041, 8.872, 11.812], [6.494, 0.861, 14.476], [3.683, 4.986, 10.688], [0.247, 8.82, 12.097], [6.292, 5.394, 11.19], [0.187, 6.198, 15.444], [8.158, 8.439, 12.268], [1.582, 0.547, 11.835], [10.332, 3.642, 24.672], [3.379, 9.342, 19.118], [10.455, 7.85, 15.392], [10.33, 10.332, 23.146], [5.081, 9.214, 22.859], [6.74, 5.381, 20.896], [5.028, 6.854, 20.606], [5.08, 6.492, 22.66], [5.081, 3.963, 22.85], [6.829, 3.643, 24.669], [5.167, 0.289, 18.946], [8.58, 9.218, 22.853], [4.93, 1.408, 20.607], [6.83, 5.081, 23.14], [10.333, 6.448, 24.611], [10.328, 1.199, 24.623], [5.196, 2.988, 19.316], [1.58, 9.213, 22.854], [1.772, 5.264, 19.033], [3.356, 5.314, 21.055], [1.58, 7.74, 24.243], [3.374, 0.052, 20.889], [3.36, 3.984, 19.448], [8.581, 3.968, 22.857], [8.178, 7.99, 18.818], [9.487, 5.366, 16.144], [10.399, 2.515, 20.154], [6.811, 9.333, 19.436], [5.088, 1.242, 22.662], [8.58, 6.495, 22.657], [3.328, 8.888, 24.673], [6.801, 0.334, 20.991], [3.267, 1.884, 15.995], [2.123, 2.433, 18.68], [1.844, 1.113, 17.1], [1.58, 2.494, 24.248], [8.621, 6.704, 20.497], [5.08, 7.742, 24.246], [3.23, 2.574, 20.924], [10.354, 0.139, 21.06], [10.333, 5.079, 23.14], [3.331, 6.446, 24.615], [1.585, 6.49, 22.657], [10.329, 8.89, 24.67], [3.33, 10.327, 23.145], [3.221, 6.302, 17.483], [6.83, 6.449, 24.614], [6.831, 8.891, 24.672], [8.582, 1.247, 22.662], [1.51, 1.363, 20.512], [1.582, 3.96, 22.853], [8.528, 5.427, 18.932], [3.332, 3.64, 24.67], [3.332, 5.078, 23.14], [8.58, 7.745, 24.242], [5.082, 2.495, 24.244], [3.333, 1.198, 24.615], [8.737, 1.336, 20.482], [1.577, 1.24, 22.665], [7.839, 2.803, 19.399], [3.227, 9.98, 17.166], [6.831, 10.333, 23.147], [6.782, 4.431, 18.978], [10.324, 5.411, 21.018], [6.502, 4.219, 16.998], [8.581, 2.494, 24.249], [3.267, 7.886, 20.757], [8.462, 0.068, 18.959], [6.835, 1.2, 24.622], [10.398, 7.803, 20.298], [6.8, 7.987, 20.93], [1.556, 6.656, 20.539], [0.527, 5.399, 14.081], [2.346, 3.892, 15.166], [4.778, 5.623, 18.968], [4.171, 9.139, 15.224], [9.285, 3.393, 14.497], [2.138, 7.766, 18.525], [8.926, 6.003, 11.29], [0.584, 2.698, 16.36], [1.561, 5.995, 16.334], [6.12, 5.593, 14.97], [0.458, 10.247, 16.274], [0.594, 5.972, 11.264], [1.51, 0.004, 18.959], [3.506, 4.299, 17.232], [2.818, 2.395, 13.212], [4.397, 6.922, 16.063], [10.318, 4.061, 18.378], [5.338, 2.09, 17.009], [10.194, 8.992, 18.348]]}, "structure_after_r2SCAN": {"cell_angstrom": [10.5, 10.5, 30.0], "elements": "O O O O O O Si Si O Si Si O Si Si O O O Si O O O O O Si O Si O O O O O O Si O O Si Si Si O Si O O O O Si O O O Si O O Si Si Si O Si O O O Si O Si O O O Si O O O Si O O O Hf O Hf O O Hf O O O O O Hf Hf O O O O O O Hf O Hf O O O O Hf O O O O O O Hf Hf Hf Hf O O Hf O O O Hf Hf O O O Hf O O O Hf Hf Hf O Hf O O O Hf Hf O O Hf O O O O O Hf O Pm O Pb Pm O O O O Pm O Pb O O O O Pm Pm Pm", "tags": "0100101101011100000011111000011001011101100101010000111000100011111111112112211222121222121121121111222111121211222221222121222221211211121121111111111111111111111", "positions_angstrom": [[6.141, 8.973, 7.622], [5.387, 1.815, 13.757], [9.391, 1.949, 9.382], [10.166, 5.298, 6.576], [1.08, 7.687, 10.052], [6.963, 2.756, 8.734], [8.335, 3.203, 9.513], [0.207, 9.507, 14.851], [1.742, 6.793, 5.804], [4.341, 8.806, 10.835], [8.683, 5.002, 7.182], [9.001, 0.405, 11.437], [4.436, 2.856, 13.007], [1.656, 9.568, 12.364], [5.403, 3.307, 6.777], [3.148, 7.397, 7.981], [1.824, 9.548, 8.305], [3.17, 6.574, 6.576], [3.683, 3.306, 8.754], [4.172, 9.455, 9.371], [5.579, 9.445, 11.642], [5.92, 0.476, 15.936], [8.1, 3.551, 11.069], [3.475, 3.441, 10.354], [4.702, 7.294, 10.518], [0.199, 6.823, 6.326], [8.494, 9.266, 6.898], [4.538, 7.1, 5.848], [6.724, 8.22, 5.327], [2.005, 2.918, 10.784], [4.587, 2.779, 11.378], [7.877, 6.436, 6.961], [0.592, 8.653, 8.892], [0.35, 2.794, 12.942], [10.077, 9.801, 9.375], [9.048, 0.42, 9.82], [9.305, 9.63, 12.383], [6.623, 8.932, 12.786], [7.638, 0.006, 9.136], [7.74, 5.042, 11.725], [4.896, 8.625, 18.66], [3.407, 5.007, 6.828], [8.854, 4.558, 8.755], [9.586, 10.175, 13.897], [5.357, 8.448, 6.265], [4.461, 4.276, 13.825], [4.016, 9.436, 6.607], [1.656, 9.517, 14.035], [8.147, 7.855, 6.116], [7.968, 3.675, 6.496], [6.979, 1.038, 6.789], [7.304, 10.127, 7.61], [1.585, 2.175, 12.182], [5.027, 5.78, 10.219], [6.948, 10.266, 13.65], [4.506, 4.257, 7.743], [0.11, 7.644, 7.728], [5.345, 5.358, 8.657], [6.058, 7.739, 13.665], [3.329, 9.028, 8.055], [9.567, 7.525, 5.348], [6.842, 2.643, 7.124], [7.599, 4.842, 13.344], [7.714, 2.102, 14.936], [3.02, 8.915, 11.817], [6.608, 1.029, 14.562], [3.638, 5.028, 10.656], [0.219, 8.873, 12.063], [6.248, 5.375, 11.166], [0.092, 6.37, 15.202], [8.104, 8.583, 12.207], [1.559, 0.593, 11.863], [10.089, 4.093, 24.38], [3.152, 9.708, 18.863], [10.241, 7.983, 15.208], [10.087, 10.784, 22.855], [4.838, 9.666, 22.568], [6.51, 5.816, 20.604], [4.818, 7.272, 20.317], [4.837, 6.944, 22.368], [4.838, 4.414, 22.558], [6.586, 4.094, 24.378], [4.906, 0.709, 18.658], [8.337, 9.669, 22.562], [4.693, 1.813, 20.323], [6.588, 5.532, 22.849], [10.09, 6.9, 24.32], [10.085, 1.65, 24.332], [4.966, 3.383, 19.031], [1.337, 9.664, 22.563], [1.506, 5.605, 18.736], [3.117, 5.736, 20.75], [1.337, 8.192, 23.952], [3.141, 0.476, 20.625], [3.126, 4.368, 19.157], [8.338, 4.419, 22.566], [7.978, 8.413, 18.54], [9.483, 5.477, 15.984], [10.153, 2.908, 19.833], [6.58, 9.743, 19.124], [4.845, 1.693, 22.371], [8.338, 6.946, 22.366], [3.085, 9.34, 24.382], [6.554, 0.735, 20.703], [3.139, 2.195, 15.864], [1.891, 2.807, 18.421], [1.651, 1.434, 16.862], [1.338, 2.945, 23.957], [8.412, 7.106, 20.184], [4.837, 8.193, 23.955], [2.999, 2.999, 20.657], [10.113, 0.537, 20.743], [10.09, 5.53, 22.849], [3.088, 6.897, 24.324], [1.342, 6.941, 22.366], [10.086, 9.341, 24.379], [3.088, 10.778, 22.854], [3.093, 6.663, 17.189], [6.587, 6.9, 24.323], [6.588, 9.342, 24.381], [8.339, 1.699, 22.371], [1.285, 1.787, 20.232], [1.34, 4.412, 22.562], [8.327, 5.797, 18.645], [3.089, 4.091, 24.379], [3.089, 5.53, 22.849], [8.337, 8.196, 23.951], [4.839, 2.946, 23.953], [3.09, 1.649, 24.323], [8.486, 1.771, 20.218], [1.334, 1.692, 22.374], [7.555, 3.217, 19.21], [3.019, 10.25, 16.897], [6.588, 10.784, 22.856], [6.562, 4.834, 18.695], [10.096, 5.823, 20.724], [6.316, 4.498, 16.726], [8.338, 2.946, 23.958], [3.053, 8.308, 20.501], [8.222, 0.521, 18.678], [6.592, 1.652, 24.331], [10.196, 8.2, 20.016], [6.577, 8.422, 20.631], [1.347, 7.048, 20.22], [0.406, 5.546, 13.842], [2.248, 4.141, 14.964], [4.573, 6.01, 18.692], [4.168, 9.488, 15.091], [9.301, 3.573, 14.377], [1.966, 8.078, 18.269], [8.849, 6.085, 11.299], [0.456, 2.979, 16.106], [1.536, 6.262, 15.969], [5.952, 5.782, 14.757], [0.303, 10.404, 16.183], [0.497, 5.866, 11.098], [1.33, 0.385, 18.72], [3.35, 4.639, 16.962], [2.85, 2.438, 13.214], [4.329, 7.258, 15.834], [10.142, 4.453, 18.122], [5.136, 2.436, 16.837], [9.932, 9.563, 18.28]]}, "notes_on_the_results": {"known_limit": "Where our DFT code holds a lanthanide's 4f shell in the core, it uses pslibrary's PAW files with an added f projector. That projector was set by agreement with VASP, so a repeat in VASP isn't wholly independent. "}, "run_times": ["melt and quench of 2 cells with the learned potential PET-MAD, 64 runs (163 atoms): 2,333 to 4,987 s each on 4 vCPUs (AMD EPYC, Intel Xeon).", "r²SCAN relaxation in our DFT code, 128 runs (163 atoms): 156 to 1,598 s each on 16 vCPUs (AMD EPYC, Intel Xeon).", "HSE06 single point in our DFT code, 4 runs (163 atoms): 1,265 to 1,348 s each on 16 vCPUs (AMD EPYC, Intel Xeon)."]}